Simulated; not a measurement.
{"formula": "Ba(O2)3", "space_group": "C2/c", "property": "vacancy", "of": {"defect": "Ba vacancy", "charge": 0}, "method": {"name": "r²SCAN supercell, relaxed in a fixed cell", "program": "dft", "known_error": "In 25 pure metals the vacancy's energy was 0.3 eV from the measured one on average and up to 1.1 eV off, and five vacancies other than O's in compounds with a gap were 0.2 to 1.1 eV too low; no alloy or metallic compound was checked, and of magnetic compounds only two oxides, whose O vacancies were 0.3 and 0.9 eV too high."}, "notes": ["Only the neutral defect was calculated, though in a crystal with a gap a charged one may cost less.", "The remaining notes are on the crystal's structure and ground state.", "Where the moments lie on non-metals, the gap in r²SCAN can be far narrower than a hybrid functional's.", "r²SCAN can choose the wrong magnetic order, or give one to a crystal that really has none."], "caution": "The crystal's structure or ground state is in some doubt; see the notes after the results.", "structure": {"cell": {"a": 9.588, "b": 5.938, "c": 8.003, "beta": 91.53}, "sites": [["Ba", "4e", 0, 0.2201, 0.25], ["O", "8f", 0.0428, 0.4343, 0.9582], ["O", "8f", 0.1602, 0.0599, 0.5329], ["O", "8f", 0.2082, 0.153, 0.6643]], "relaxed_in": "r²SCAN", "starting_structure": "a calculated one from the Materials Project"}, "values": {"formation_energy_with_its_atom_put_in_its_element_eV": null, "element_as": null, "change_of_net_moment_muB": null}, "ground_state": {"method": "r²SCAN", "program": "dft", "energy_above_hull_meV_per_atom": 76, "magnetic_order": "ferromagnetic", "kind_of_order_is_decided_in_this_method": false}, "notes_on_the_results": {"notes": ["Its energy isn't settled. Of the 55 atoms over 5.1 Å away, it moves 1 by more than the 0.5 Å that is allowed. The largest such move is Ba's 0.59 Å, so the supercell may be too small for it, or the crystal unstable. In a supercell of 84 atoms that repeats every 10.1 Å, the calculation gave 6.42 eV for the vacancy, against bcc Ba (space group Im-3m). The cell's net moment changed by +2.00 μB. A lone vacancy's energy in this crystal may be very different, so nothing here counts as a value. A learned potential (PET-OMat) gave DFT its first guess. Four further starting structures for DFT had a new bond between two of the vacancy's anions. One of those gave the lowest form, though those anions moved apart again.", "The remaining notes are on the crystal's structure and ground state.", "Started from a learned potential's guess instead, DFT relaxes the crystal into another form, with space group Cc and 15.89 Å³ per atom, which is 4 meV per atom lower.", "Another structure of this formula, one from the Materials Project in space group Pbca, lies 5 meV per atom below the crystal."]}, "run_times": {"this_property": ["The learned potential PET-OMat, relaxations of a supercell with a vacancy (83 atoms, 1 defect position): 5.4 min on 16 vCPUs (AMD EPYC).", "r²SCAN relaxation in a fixed cell, 2 runs (83 atoms, 12 k-points, spin-polarised): 9.1 min (20 steps) and 11 min (27 steps) on 16 vCPUs (AMD EPYC).", "r²SCAN single point, 2 runs (14 atoms, spin-polarised): 64 s (72 k-points) and 2.2 min (216 k-points) on 4 vCPUs (Intel Xeon Platinum 8488C).", "r²SCAN single point, 2 runs (83 atoms, 36 k-points, spin-polarised): 5.3 min each on 16 vCPUs (AMD EPYC).", "r²SCAN single point, 3 runs (83 atoms, spin-polarised): from 2.1 min (12 k-points) to 3.7 min (36 k-points) on 16 vCPUs (AMD EPYC), summing to 8.8 min.", "r²SCAN relaxation in a fixed cell, 5 runs (12 k-points, spin-polarised): from 2.8 min (84 atoms, 9 steps) to 10 min (83 atoms, 41 steps) on 16 vCPUs (AMD EPYC), summing to 37 min.", "r²SCAN relaxation in a fixed cell (83 atoms, 12 k-points, spin-polarised, 23 steps): 20 s on one H100 GPU.", "Together these used 22 vCPU-hours and 20 s of an H100.", "Its runs, timed or not, include those on the perfect crystal, but not any shared ones behind its element's energy."]}}